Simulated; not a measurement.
{"formula": "La3Mg2Ag", "space_group": "P4/mmm", "property": "electric field gradients and quadrupole couplings", "method": {"name": "r²SCAN", "program": "dft", "known_error": "In our tests on 74 crystals, none a known magnet or with a U, 83 quadrupole couplings lay typically 10% from the measured ones, but small ones can be far off, and in four salts with nearly degenerate d orbitals Fe's Mössbauer splittings were mostly 1.6 to 3 times too large."}, "notes": ["The gradients are for atoms at rest. Vzz is the tensor's principal value of largest size. A coupling is the size of eQVzz/h, for the isotope's tabulated quadrupole moment Q (Stone, IAEA, INDC(NDS)-0833, 2021). A site's number counts its element's sites in the structure's order.", "The gradients are those of the magnetic state, whose order, uneven filling of the orbitals or slight distortion can give a site a gradient or an asymmetry that the structure's symmetry forbids. Where it makes a site's atoms differ, the largest is given. An NQR line leaves out the hyperfine field of that order, which would split it."], "caution": "Some of these results are doubtful; see the notes after them.", "structure": {"cell": {"a": 3.93, "c": 11.709}, "sites": [["La", "1a", 0, 0, 0], ["La", "2g", 0, 0, 0.3444], ["Mg", "2h", 0.5, 0.5, 0.1682], ["Ag", "1d", 0.5, 0.5, 0.5]], "relaxed_in": "r²SCAN", "starting_structure": "a calculated one from the Alexandria database"}, "values": {"sites": {"La1": {"Vzz_1e21_V_per_m2": 1.13, "asymmetry": 0.0, "Vzz_axis": "along c", "isotope": "139La", "quadrupole_coupling_size_MHz": 5.62, "highest_NQR_line_MHz": 1.2}, "La2": {"Vzz_1e21_V_per_m2": 3.07, "asymmetry": 0.0, "Vzz_axis": "along c (towards a neighbouring La)", "isotope": "139La", "quadrupole_coupling_size_MHz": 15.3, "highest_NQR_line_MHz": 3.28}, "Mg": {"Vzz_1e21_V_per_m2": 0.3, "asymmetry": 0.0, "isotope": "25Mg", "quadrupole_coupling_size_MHz": 1.47, "highest_NQR_line_MHz": 0.44}, "Ag": {"Vzz_1e21_V_per_m2": -3.01, "asymmetry": 0.0}}}, "ground_state": {"method": "r²SCAN", "program": "dft", "energy_above_hull_meV_per_atom": 11, "magnetic_order": "ferromagnetic", "kind_of_order_is_decided_in_this_method": false}, "notes_on_the_results": {"notes": ["At Mg and Ag, a coarser mesh of k-points may change the gradient by up to a quarter, or by 0.04 × 10²¹ V/m² where it is small.", "The remaining notes are on the crystal's structure and ground state.", "The magnetic order is undecided, since the lowest states are too close to rank with confidence. DFT often gives a metal weak moments that the real one lacks, so this one's may not be real."]}, "run_times": {"this_property": ["r²SCAN single point with electric field gradients, 2 runs (6 atoms, spin-polarised): 30 s (1,014 k-points) and 53 s (2,250 k-points) on 16 vCPUs (AMD EPYC)."]}}